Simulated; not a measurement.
{"series": "Competing phases: rutile TiO₂ with 2 Sc for Ti and 2 M for Ti in 8 formula units, in the lowest arrangement found, stress-free", "what_changes": "M", "about": "These values are gathered from the members' own records, and the series may have further members that aren't given here. A pair of members is compared in the methods that have both. The methods disagree on it if two put it in opposite orders, each by more than any stated margin, and it's otherwise too close to tell if one is within that margin. Signs are counted likewise. A percentage is null where the mean size is within the margin. Agreement between methods doesn't show that they're right.", "quantities": [{"quantity": "the anatase phase's energy over the rutile one's, in meV per formula unit", "methods_and_checks": ["DFT in VASP at 0 K, in small ordered cells, from structures that the learned potential PET-MAD proposed. Each functional has its own relaxations, but for HSE06, which is on the r²SCAN+rVV10 structures. Of the checks against measurements that bear on such cells, r²SCAN+rVV10 passed none and missed 1, as the members' records say. A doped cell is one arrangement in one shape of cell, either of which can decide the sign of a change. Every method here puts undoped anatase, brookite and α-PbO₂-type TiO₂ below rutile, though all three are measured to lie above it."], "members": [{"member": "Sb", "note": "As the cell repeats, its added Sc and Sb atoms form endless sheets of sites under 4.7 Å apart.", "r²SCAN+rVV10": 80.1, "PBEsol": 12.0, "LDA": 44.4, "HSE06": -8.9}, {"member": "Ta", "note": "As the cell repeats, its added Sc and Ta atoms form an endless network of sites under 4.7 Å apart.", "r²SCAN+rVV10": 9.9, "PBEsol": -53.8, "LDA": -25.8, "HSE06": -81.3}], "agreement": {"margin": 1.5, "all methods": {"on_each_member's_sign": {"agree": 0, "disagree": 2}, "on_each_pair's_order": {"agree": 1, "disagree": 0}}, "PBEsol against r²SCAN+rVV10": {"on_each_member's_sign": {"agree": 1, "disagree": 1}, "on_each_pair's_order": {"agree": 1, "disagree": 0}, "mean_difference": -65.9, "mean_absolute_difference_as_percent_of_the_mean_size": 146.4, "mean_absolute_difference_in_changes_between_members_as_percent_of_their_mean_size": 6.3}, "LDA against r²SCAN+rVV10": {"on_each_member's_sign": {"agree": 1, "disagree": 1}, "on_each_pair's_order": {"agree": 1, "disagree": 0}, "mean_difference": -35.7, "mean_absolute_difference_as_percent_of_the_mean_size": 79.3, "mean_absolute_difference_in_changes_between_members_as_percent_of_their_mean_size": 0.0}, "HSE06 against r²SCAN+rVV10": {"on_each_member's_sign": {"agree": 0, "disagree": 2}, "on_each_pair's_order": {"agree": 1, "disagree": 0}, "mean_difference": -90.1, "mean_absolute_difference_as_percent_of_the_mean_size": 200.2, "mean_absolute_difference_in_changes_between_members_as_percent_of_their_mean_size": 3.1}}}, {"quantity": "the α-PbO₂-type phase's energy over the rutile one's, in meV per formula unit", "methods_and_checks": ["DFT in VASP at 0 K, in small ordered cells, from structures that the learned potential PET-MAD proposed. Each functional has its own relaxations, but for HSE06, which is on the r²SCAN+rVV10 structures. Of the checks against measurements that bear on such cells, r²SCAN+rVV10 passed none and missed 1, as the members' records say. A doped cell is one arrangement in one shape of cell, either of which can decide the sign of a change. Every method here puts undoped anatase, brookite and α-PbO₂-type TiO₂ below rutile, though all three are measured to lie above it."], "members": [{"member": "Sb", "note": "As the cell repeats, its added Sc and Sb atoms form endless sheets of sites under 4.7 Å apart. The α-PbO₂-type cell is partly rebuilt, since its framework has 4 bonds that the ideal phase lacks.", "r²SCAN+rVV10": -58.3, "PBEsol": -45.2, "LDA": -63.0, "HSE06": -30.3}, {"member": "Ta", "note": "As the cell repeats, its added Sc and Ta atoms form an endless network of sites under 4.7 Å apart.", "r²SCAN+rVV10": -69.4, "PBEsol": -59.9, "LDA": -69.3, "HSE06": -53.3}], "agreement": {"margin": 1.5, "all methods": {"on_each_member's_sign": {"agree": 2, "disagree": 0}, "on_each_pair's_order": {"agree": 1, "disagree": 0}}, "PBEsol against r²SCAN+rVV10": {"on_each_member's_sign": {"agree": 2, "disagree": 0}, "on_each_pair's_order": {"agree": 1, "disagree": 0}, "mean_difference": 11.3, "mean_absolute_difference_as_percent_of_the_mean_size": 17.7, "mean_absolute_difference_in_changes_between_members_as_percent_of_their_mean_size": 32.4}, "LDA against r²SCAN+rVV10": {"on_each_member's_sign": {"agree": 2, "disagree": 0}, "on_each_pair's_order": {"agree": 1, "disagree": 0}, "mean_difference": -2.3, "mean_absolute_difference_as_percent_of_the_mean_size": 3.8, "mean_absolute_difference_in_changes_between_members_as_percent_of_their_mean_size": 43.2}, "HSE06 against r²SCAN+rVV10": {"on_each_member's_sign": {"agree": 2, "disagree": 0}, "on_each_pair's_order": {"agree": 1, "disagree": 0}, "mean_difference": 22.1, "mean_absolute_difference_as_percent_of_the_mean_size": 34.5, "mean_absolute_difference_in_changes_between_members_as_percent_of_their_mean_size": 107.2}}}]}